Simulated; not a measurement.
{"series": "Capture at the (0/-1) level of Bi_Si in silicon, alone and with a neighbouring defect", "what_changes": "the neighbour", "about": "These values are gathered from the members' own records, and the series may have further members that aren't given here. A pair of members is compared in the methods that have both. The methods disagree on it if two put it in opposite orders, each by more than any stated margin, and it's otherwise too close to tell if one is within that margin. Signs are counted likewise. A percentage is null where the mean size is within the margin. Agreement between methods doesn't show that they're right.", "quantities": [{"quantity": "the level above the valence band, in eV", "methods_and_checks": ["DFT, in supercells of 120 to 224 sites, with the screened hybrid HSE06, r²SCAN with 1/ε∞ of exact exchange (DD-r²SCAN), the middle-range hybrid HISS and plain r²SCAN. Each has its own band edges and its own curves, along the line between the two charges' minima. A small v is a vacancy. HSE06's levels passed their lab check, missing 55 measured ones, mostly in Si, Ge and GaN, by 0.13 eV on average (10% of the gap), while HISS's and r²SCAN's failed it. HSE06's differences within a host missed by 0.14 eV, nearly their own mean size, its only three in oxides were about 0.4 eV too shallow, and no gate oxide or silicon nitride was checked."], "members": [{"member": "Bi_Si–v_Si", "note": "Its own record has further notes.", "HSE06": 0.75, "HISS": 1.08, "r²SCAN": 0.56}, {"member": "Bi_Si–C_Si", "DD-r²SCAN": 0.99, "HISS": 1.29}, {"member": "Bi_Si–C_i", "note": "Its own record has further notes.", "DD-r²SCAN": 0.8, "HISS": 1.07, "r²SCAN": 0.55}, {"member": "Bi_Si–Si_i", "note": "Its own record has further notes. In Bi_Si–Si_i(0), Bi has left its site. In Bi_Si–Si_i(-1), Bi has left its site.", "DD-r²SCAN": 0.91, "HISS": 1.16, "r²SCAN": 0.66}, {"member": "Bi_Si–Zn_Si", "HSE06": 0.29, "DD-r²SCAN": 0.29, "HISS": 0.43}, {"member": "Bi_Si–Pt_Si", "note": "Its own record has further notes.", "HSE06": 0.87, "DD-r²SCAN": 0.88, "HISS": 1.06, "r²SCAN": 0.67}, {"member": "Au_Si–Bi_Si", "note": "Its own record has further notes.", "HSE06": 0.72, "HISS": 0.87, "r²SCAN": 0.53}]}, {"quantity": "the mean of the two charges' relaxation energies, in eV", "methods_and_checks": ["DFT, in supercells of 120 to 224 sites, with the screened hybrid HSE06, r²SCAN with 1/ε∞ of exact exchange (DD-r²SCAN), the middle-range hybrid HISS and plain r²SCAN. Each has its own band edges and its own curves, along the line between the two charges' minima. A small v is a vacancy. These missed their lab check: 20 in HSE06, mostly in GaN, were too large by 0.17 eV on average (53% of their mean), as an offset and not a factor, though changes within a host were good to 28%."], "members": [{"member": "Bi_Si–v_Si", "note": "Its own record has further notes.", "DD-r²SCAN": 0.11, "r²SCAN": 0.08}, {"member": "Bi_Si–C_Si", "HISS": 0.16, "r²SCAN": 0.11}, {"member": "Bi_Si–C_i", "note": "Its own record has further notes.", "DD-r²SCAN": 0.09, "HISS": 0.12, "r²SCAN": 0.08}, {"member": "Bi_Si–Si_i", "note": "Its own record has further notes. In Bi_Si–Si_i(0), Bi has left its site. In Bi_Si–Si_i(-1), Bi has left its site.", "HSE06": 0.03, "DD-r²SCAN": 0.04, "HISS": 0.04, "r²SCAN": 0.03}, {"member": "Bi_Si–Zn_Si", "HSE06": 0.11, "DD-r²SCAN": 0.08}, {"member": "Bi_Si–Pt_Si", "note": "Its own record has further notes.", "HSE06": 0.08, "DD-r²SCAN": 0.07, "HISS": 0.09, "r²SCAN": 0.06}, {"member": "Au_Si–Bi_Si", "note": "Its own record has further notes.", "HSE06": 0.11, "r²SCAN": 0.08}]}, {"quantity": "the classical barrier to capturing an electron, in eV, where the level is in the gap and the curves give one under 2.5", "methods_and_checks": ["DFT, in supercells of 120 to 224 sites, with the screened hybrid HSE06, r²SCAN with 1/ε∞ of exact exchange (DD-r²SCAN), the middle-range hybrid HISS and plain r²SCAN. Each has its own band edges and its own curves, along the line between the two charges' minima. A small v is a vacancy. These missed their lab check: half of 16 in HSE06 were 0.12 to 2.3 eV where the measured activation energy is under 0.09, so a high one doesn't show that the real capture is slow."], "members": [{"member": "Bi_Si–v_Si", "note": "Its own record has further notes."}, {"member": "Bi_Si–C_Si", "note": "DD-r²SCAN's rests on an extended curve.", "HSE06": 0.0, "DD-r²SCAN": 0.0, "HISS": 0.0, "r²SCAN": 0.01}, {"member": "Bi_Si–C_i", "note": "Its own record has further notes.", "r²SCAN": 0.08}, {"member": "Bi_Si–Si_i", "note": "Its own record has further notes. In Bi_Si–Si_i(0), Bi has left its site. In Bi_Si–Si_i(-1), Bi has left its site.", "r²SCAN": 0.08}, {"member": "Bi_Si–Zn_Si", "note": "HSE06's, DD-r²SCAN's and HISS's rest on an extended curve."}, {"member": "Bi_Si–Pt_Si", "note": "Its own record has further notes. HSE06's, DD-r²SCAN's and HISS's rest on an extended curve.", "r²SCAN": 0.01}, {"member": "Au_Si–Bi_Si", "note": "Its own record has further notes.", "r²SCAN": 0.08}]}, {"quantity": "the classical barrier to capturing a hole, in eV, where the level is in the gap and the curves give one under 2.5", "methods_and_checks": ["DFT, in supercells of 120 to 224 sites, with the screened hybrid HSE06, r²SCAN with 1/ε∞ of exact exchange (DD-r²SCAN), the middle-range hybrid HISS and plain r²SCAN. Each has its own band edges and its own curves, along the line between the two charges' minima. A small v is a vacancy. These missed their lab check: half of 16 in HSE06 were 0.12 to 2.3 eV where the measured activation energy is under 0.09, so a high one doesn't show that the real capture is slow."], "members": [{"member": "Bi_Si–v_Si", "note": "Its own record has further notes. HSE06's is 1.0 to over 2.5, by where the extension begins. HISS's and r²SCAN's rest on an extended curve. In HSE06 the range of the hole's barrier includes an extension from a point at which two orbitals seem to mix, which tends to be too high."}, {"member": "Bi_Si–C_Si", "note": "HSE06's, DD-r²SCAN's, HISS's and r²SCAN's rest on an extended curve."}, {"member": "Bi_Si–C_i", "note": "Its own record has further notes. HSE06's is 1.3 to over 2.5, by where the extension begins. r²SCAN's rests on an extended curve. In HSE06 the range of the hole's barrier includes an extension from a point at which two orbitals seem to mix, which tends to be too high."}, {"member": "Bi_Si–Si_i", "note": "Its own record has further notes. In Bi_Si–Si_i(0), Bi has left its site. In Bi_Si–Si_i(-1), Bi has left its site. HSE06's is over 2.5."}, {"member": "Bi_Si–Zn_Si", "note": "HSE06's is 0.2 to 0.6, by where the extension begins."}, {"member": "Bi_Si–Pt_Si", "note": "Its own record has further notes. HSE06's, DD-r²SCAN's, HISS's and r²SCAN's rest on an extended curve."}, {"member": "Au_Si–Bi_Si", "note": "Its own record has further notes. HSE06's is not found, as too few points count. r²SCAN's rests on an extended curve."}]}]}